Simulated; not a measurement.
{"formula": "C16H20N2O2", "space_group": "P2_1", "property": "relaxed structure and formation energy", "method": {"name": "r²SCAN+rVV10", "program": "dft", "known_error": "On molecular and organic crystals with hydrogen in our tests, none with a Hubbard U, it put 14 formation energies 0.1 eV per atom below their measured enthalpies, and made volumes 5% too small, on average. Its competing phases and elements may have used any of our builds. Put on one zero, their energies agreed within 0.13 meV per atom in nine of ten, but about one magnetic run in fifty ended in another state."}, "notes": ["The hull is built from a list of measured and predicted phases of these elements, in the same method. Most of those were relaxed by a learned potential and then loosely by DFT, which in a few left the potential's cell as it was.", "The formation energy leaves out zero-point energy, which matters with so much hydrogen.", "The cohesive energy is relative to free atoms, and not to free molecules.", "An organic compound can lie far above the hull and still keep, since its bonds change only over high barriers.", "The groups are judged by their atoms' distances, and leave out bonds to metals.", "A label such as C1 counts that element's sites, in the structure's order.", "The formation energy is relative to graphite, H₂ molecules, O₂ molecules and N₂ molecules.", "Our list of phases has no other structure of this formula, so none was compared.", "In a crystal of molecules, the gap in r²SCAN+rVV10 was typically 35 to 45% narrower than by G₀W₀ in our tests."], "values": {"formation_energy_eV_per_atom": -0.162, "energy_above_hull_meV_per_atom": 155, "cohesive_energy_eV_per_atom": 4.8, "band_gap_eV": 3.71, "gap_is_direct": false, "least_direct_gap_eV": 3.74, "density_g_per_cm3": 1.33, "volume_Å3_per_atom": 8.49, "magnetic_order": "none", "covalent_groups_of_non_metals_per_formula_unit": {"C16H20N2O2": 1}, "dimensions_of_bonding": 0, "is_polar": true, "nearest_neighbours_Å": {"C–H": 1.08, "C–O": 1.23, "C–N": 1.34, "C–C": 1.39}, "neighbours": {"C1, C3, C6, C7 and C12": "1 H at 1.08 to 1.09 Å and 2 C at 1.39 to 1.40 Å (C–C–C 119 to 121°)", "C2 and C15": "1 O at 1.23 Å, 1 N at 1.34 to 1.35 Å (O–C–N 125 to 126°) and 1 C at 1.51 to 1.52 Å", "C4 and C10": "3 H at 1.09 Å and 1 C at 1.52 Å", "C5, C13, C14 and C16": "2 H at 1.09 to 1.10 Å (107 to 108° apart) and 2 C at 1.50 to 1.55 Å (C–C–C 106 to 114°)", "C8": "1 N at 1.49 Å and 3 C (2 at 1.52 and 1 at 1.55 Å)", "C9": "1 H at 1.09 Å, 1 N at 1.46 Å and 2 C at 1.53 and 1.54 Å", "C11": "3 C (2 at 1.40 and 1 at 1.50 Å)", "H1, H2, H3, H4, H5, H6, H7, H8, H9, H10, H11, H12, H13, H14, H15, H16, H17, H18, H19 and H20": "1 C at 1.08 to 1.10 Å", "O1 and O2": "1 C at 1.23 Å", "N1 and N2": "2 C at 1.34 to 1.49 Å and 1 N at 1.39 Å"}, "lowest_mixture_of_other_formulas": [{"formula": "NH3·H2O", "space_group": "Pbca", "share_of_atoms": 0.35, "formation_energy_eV_per_atom": -0.675}, {"formula": "C", "share_of_atoms": 0.338}, {"formula": "CH4", "space_group": "I-43m", "share_of_atoms": 0.312, "formation_energy_eV_per_atom": -0.258, "structure_is_from": "the Materials Project"}], "energy_above_that_mixture_meV_per_atom": 155}, "structure": {"cell": {"a": 5.93, "b": 8.041, "c": 14.474, "beta": 100.14}, "sites": [["C", "2a", 0.0313, -0.0039, 0.0459], ["C", "2a", -0.0173, 0.9707, 0.7144], ["C", "2a", -0.0034, 0.4042, 0.8755], ["C", "2a", 0.0042, 0.1294, 0.5185], ["C", "2a", 0.0072, 0.8018, 0.7628], ["C", "2a", 0.1422, 0.5, 0.0326], ["C", "2a", 0.2007, 0.3184, 0.8758], ["C", "2a", 0.2161, 0.0953, 0.592], ["C", "2a", 0.2419, 0.7335, 0.7499], ["C", "2a", 0.3191, 0.2567, 0.6356], ["C", "2a", 0.3466, 0.4132, 0.0339], ["C", "2a", 0.3746, 0.3239, 0.9539], ["C", "2a", 0.3949, 0.9888, 0.5527], ["C", "2a", 0.4252, 0.7389, 0.8382], ["C", "2a", 0.4377, 0.835, 0.6134], ["C", "2a", 0.4697, 0.9133, 0.8799], ["H", "2a", -0.0089, 0.813, 0.8365], ["H", "2a", 0.075, 0.5138, 0.5104], ["H", "2a", 0.0575, 0.2005, 0.4617], ["H", "2a", 0.1216, 0.7004, 0.4512], ["H", "2a", 0.1342, 0.2252, 0.2727], ["H", "2a", 0.1394, 0.8971, 0.1853], ["H", "2a", 0.1193, 0.5713, 0.094], ["H", "2a", 0.1885, 0.0645, 0.0448], ["H", "2a", 0.1916, 0.3256, 0.6661], ["H", "2a", 0.2233, 0.2458, 0.8151], ["H", "2a", 0.2301, 0.6071, 0.7219], ["H", "2a", 0.3108, 0.9628, 0.8979], ["H", "2a", 0.3344, 0.9529, 0.4799], ["H", "2a", 0.3722, 0.3329, 0.5808], ["H", "2a", 0.3702, 0.655, 0.8895], ["H", "2a", 0.4161, 0.1879, 0.1788], ["H", "2a", 0.4693, 0.2321, 0.6892], ["H", "2a", 0.4447, 0.5556, 0.4452], ["H", "2a", 0.4784, 0.4961, 0.1726], ["H", "2a", 0.4666, 0.7571, 0.0469], ["O", "2a", 0.1663, 0.5757, 0.283], ["O", "2a", 0.4275, 0.2211, 0.3929], ["N", "2a", 0.1581, 0.9843, 0.6666], ["N", "2a", 0.2985, 0.8441, 0.6769]], "relaxed_in": "r²SCAN+rVV10", "before_relaxation": {"source": "a measured one from the Crystallography Open Database", "space_group": "P2_1", "cell": {"a": 6.156, "b": 8.207, "c": 14.895, "beta": 100.89}, "sites": [["C", "2a", 0.0077, 0, 0.0388], ["C", "2a", 0.0079, 0.9695, 0.7133], ["C", "2a", 0.0167, 0.4145, 0.8849], ["C", "2a", 0.0259, 0.1229, 0.5233], ["C", "2a", 0.0306, 0.8058, 0.7592], ["C", "2a", 0.1533, 0.5023, 0.0373], ["C", "2a", 0.2064, 0.331, 0.885], ["C", "2a", 0.229, 0.0902, 0.5949], ["C", "2a", 0.2545, 0.738, 0.7489], ["C", "2a", 0.328, 0.2466, 0.6372], ["C", "2a", 0.3486, 0.4155, 0.039], ["C", "2a", 0.3722, 0.3328, 0.9607], ["C", "2a", 0.3998, 0.9848, 0.5585], ["C", "2a", 0.4316, 0.7447, 0.8348], ["C", "2a", 0.4398, 0.8333, 0.6166], ["C", "2a", 0.4728, 0.9138, 0.8756], ["H", "2a", 0.0228, 0.8168, 0.8233], ["H", "2a", 0.0324, 0.5217, 0.5033], ["H", "2a", 0.0642, 0.1917, 0.4765], ["H", "2a", 0.0837, 0.6762, 0.449], ["H", "2a", 0.0871, 0.2336, 0.2695], ["H", "2a", 0.0957, 0.9138, 0.1665], ["H", "2a", 0.1333, 0.5617, 0.0882], ["H", "2a", 0.1376, 0.0579, 0.039], ["H", "2a", 0.221, 0.3027, 0.6651], ["H", "2a", 0.2243, 0.2723, 0.8335], ["H", "2a", 0.2372, 0.6256, 0.7264], ["H", "2a", 0.3364, 0.9554, 0.8904], ["H", "2a", 0.3445, 0.9556, 0.4952], ["H", "2a", 0.3698, 0.3143, 0.5907], ["H", "2a", 0.3889, 0.6732, 0.8803], ["H", "2a", 0.4312, 0.2034, 0.1794], ["H", "2a", 0.4562, 0.2224, 0.6828], ["H", "2a", 0.4632, 0.5447, 0.4383], ["H", "2a", 0.484, 0.4859, 0.1696], ["H", "2a", 0.4969, 0.7771, 0.0407], ["O", "2a", 0.1313, 0.5736, 0.2839], ["O", "2a", 0.4358, 0.2226, 0.3901], ["N", "2a", 0.174, 0.9825, 0.6679], ["N", "2a", 0.3075, 0.8441, 0.6773]]}}, "measured": ["Measured at an unlisted temperature: a = 6.156 Å, b = 8.207 Å, c = 14.895 Å and β = 100.89° (Chem.Commun., 2014; COD 7115541). The relaxed volume is 8.1% smaller. In the measured cell, the relaxed fractional coordinates put every atom but H within 0.22 Å of its measured place, and every H within 0.38 Å. A measured place of H is often rough, above all where it was found with X-rays, which hardly see H and put it too near the atom that it is bonded to. One C atom's nearest O in the measured crystal lies at 1.20 Å, and in the relaxed one those two lie 1.23 Å apart. Either the calculation or the measurement may be at fault, since published coordinates are often much less sure than the cell."], "notes_on_the_results": {"notes": ["DFT reaches this structure both by itself and after a learned potential has taken the relaxation's first steps. No distortion of lower symmetry was looked for, except any that an order of spins or orbitals brings, so the crystal may be unstable against one.", "Its volume ends 8% smaller than in the measured structure from which it began. The calculation leaves out thermal and zero-point expansion.", "The strongest bonds, judged by their lengths, form separate C₁₆H₂₀O₂N₂ groups, and the shortest contact between those is H–H at 2.23 Å. Between atoms other than H it is C–O at 3.01 Å.", "No moments survive from a start with parallel spins.", "The band gap is indirect, from the zone-boundary point k = (0, 0, 0.5) to the zone-boundary point k = (0.5, 0, 0). The least direct gap lies at the zone-boundary point k = (0.5, 0, 0). Here k is in the reciprocal axes of the conventional cell."]}, "run_times": {"relaxation_and_ground_state": ["The learned potential PET-MAD, first guess at the structure, which DFT may not use (80 atoms): 74 s on 4 vCPUs (AMD EPYC).", "r²SCAN+rVV10 single point, 2 runs (80 atoms, 16 k-points, spin-polarised): 12 to 37 s each on 16 vCPUs.", "r²SCAN+rVV10 relaxation, 4 runs (80 atoms): from 32 s (12 k-points, 4 steps) to 66 s (16 k-points, 12 steps) on 16 vCPUs (Intel Xeon), summing to 3.3 min.", "r²SCAN+rVV10 single point with band energies, 3 runs (80 atoms, 16 k-points): from 15 s (bands at 22 k-points) to 65 s (bands at 52 k-points) on 16 vCPUs, summing to 1.9 min.", "Together these used 1.7 vCPU-hours."]}}